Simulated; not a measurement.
{"formula": "GeSi", "crystal": "ordered SiGe", "space_group": "F-43m", "property": "how much a point defect lowers the lattice thermal conductivity", "of": {"defect": "Be on Ge's site", "site": "4a (0, 0, 0)", "charge": -2, "unpaired_electrons": 0, "guest's_distance_from_that_site_in_r²SCAN_Å": 0.0, "masses_amu": {"Be": 9.0, "Ge": 72.6}, "1e20_per_cm3_as_percent_of_the_atoms": 0.21}, "series": ["Defects on Ge's site in ordered SiGe, at a charge of −2, as scatterers of heat", "Be on Ge's site in ordered SiGe, at each charge, as a scatterer of heat", "Be on Ge's site in different crystals, at a charge of −2, as a scatterer of heat"], "method": {"programs": "VASP 6.6.1 for the forces, phono3py 4.13 for three-phonon scattering and the Boltzmann equation, FourPhonon 1.3 for four-phonon scattering, and our own scripts for the sum over the three lowest branches, isotope scattering (by Tamura's formula), relaxations, force constants and T-matrix", "steps": ["The defect's spin and starting structure were taken from a separate search of ours in VASP, among several structures. By that search's energies in r²SCAN, set against HSE06's band edges, this is its stable charge for Fermi levels from 0.13 to 1.09 eV above the valence-band top, in a gap of 1.09 eV.", "It was relaxed in r²SCAN in supercells of 64 and 216 sites, and from r²SCAN's structure in HSE06 and in PBEsol in 64, each at that method's own lattice constants, in a uniform background charge. Since one k-point can distort a defect in the small supercell, r²SCAN relaxed it there with 4 symmetric ones, and the force that one alone then leaves was taken out of the other two methods' relaxations. Its distances and stretching constants are given for the large supercell in r²SCAN, and for the small one in the other two.", "In each of those, force constants were calculated for the guest and its first neighbours, and for any far-moved or spin-bearing atoms and their neighbours, by moves of ±0.02 Å, with symmetry used for equivalent atoms. In r²SCAN's small supercell that was done for the nearest 17 atoms, out to about the second neighbours, and every method takes the outer ones' part from there. HSE06 and PBEsol take the change from the small supercell to the large one from r²SCAN. Further out, to about 11 Å, the change in the force constants comes from the defect's strain and the pure crystal's third-order constants.", "Each phonon's rate of scattering is the T-matrix's, which holds to all orders for one defect in an endless crystal (after Mingo and others, 2010). It's averaged over the defect's orientations, multiplied by the concentration, and added to the phonon's other rates. A rate that is given for a frequency is a weighted mean over the phonons within about 12% of it, each scaled to it as the fourth power (or within about 20% and as the square, for the pure crystal's). So near a sharp resonance it can be far from the rate at that very frequency. Mass and bonds interfere, so their separate parts don't add up to the whole. A resonance here is a frequency at which one scattering channel's phase shift rises through an odd multiple of π/2, where that channel scatters as strongly as it can. It may be sharp or very broad, and is counted only if the shift goes on by at least 0.1π before it falls back. The shifts are found with the crystal's spectrum smoothed over about 0.2% of its highest frequency, so a resonance that needs a sharper feature of that spectrum, such as a flat band's edge, isn't counted. In 200 tests on coarser grids of frequencies and wavevectors, 96% gave the same result within 3%. In the others the lowest resonance moved by up to 60%, or was found on only one grid.", "The pure crystal was relaxed in each method, at 0 K and with no thermal expansion. HSE06's was relaxed in r²SCAN with the hybrid's change in the forces and stress added, as found in a supercell of 64 atoms.", "Its harmonic force constants come from moving each atom by ±0.02 Å, in r²SCAN in a supercell of 216 atoms. HSE06's and PBEsol's are those, plus the method's own difference from r²SCAN in 64 atoms. Each supercell has one k-point, away from Γ, and a cutoff of 420 eV. The host's Ge has its d shell in the PAW core. The dipoles' long-range part has VASP's Born charges in PBEsol, and the electronic permittivity in r²SCAN from our DFT code.", "Its third- and fourth-order constants were fitted to the forces in small, randomly shaken supercells, in r²SCAN and in PBEsol. HSE06 has no fit of its own. It takes r²SCAN's, with the third order multiplied by 1.01, the ratio of the two methods' cubic forces in one shaken supercell.", "The conductivity is the lattice's alone, with three-phonon, four-phonon and natural isotope scattering, and is a mean over directions unless one is named. Relaxation times were summed over a mesh of 29,791 wavevectors, except in the three lowest branches, which our own script summed over 6,000 distinct ones that crowd towards Γ. There the three- and four-phonon rates are interpolated, with the three-phonon ones near Γ calculated on meshes two and four times as fine. For longer waves than were calculated, both are taken to fall as the square of the frequency. What the full solution of the Boltzmann equation adds to the relaxation times' result was taken from a mesh of 9,261 wavevectors, and the tunnelling between branches was added."], "known_error": "This method missed our pass mark against measurements at 300 K. For 11 impurities that give few free carriers, r²SCAN's added thermal resistivity is typically off by a factor of 1.6, either way, where the mark was 1.5. The worst three are off by 2.5 to 3, and the conductivity itself typically by 22%. Of 21 pairs of their samples that differ clearly, 15 are in the right order. A twelfth impurity gave no result. It's much worse for dopants that give free carriers. For five in Si, 3C-SiC and GaN, the measured added resistivity is typically four times r²SCAN's, and can be far more, probably because the carriers' own scattering is left out. So these values aren't those of a crystal with that many free carriers. The change in the force constants is cut off beyond the nearest atoms, in every method alike. Against r²SCAN's own forces for a frozen sound wave, on ten dopants, that put the bonds' part of the scattering off by about 10% in the middle of the acoustic band, and by a typical factor of 1.5 (2.7 at worst) at the lowest frequencies tested, either way. Against published calculations of 12 defects, r²SCAN's added resistivity is within 40% for nine. For three shallow dopants it's about two to four times smaller than theirs, which we haven't explained."}, "results": {"r²SCAN": {"mean_conductivity_at_300_K_without_free_carriers_W_per_m_K": {"pure": 128, "1e17 per cm³": 128, "1e18 per cm³": 127, "1e19 per cm³": 119, "1e20 per cm³": 79.9, "1e21 per cm³": 31.2}, "defects_per_cm3_that_lower_it_by": {"a tenth": 1.5e+19, "half": 1.9e+20}, "with_1e20_defects_per_cm3": {"fall_at_300_K_percent": 38, "added_thermal_resistivity_at_300_K_m_K_per_kW": 4.7, "conductivity_at_300_K_with_part_of_the_scattering_W_per_m_K": {"the change of mass alone": 84.1, "the change of the bonds alone": 104}, "other_conductivities_W_per_m_K": {"at 200 K": {"pure": 194, "with_defects": 113}, "at 400 K": {"pure": 95.0, "with_defects": 63.2}, "at 600 K": {"pure": 61.1, "with_defects": 44.8}, "with boundaries that limit free paths to 20 nm, at 300 K": {"pure": 10.5, "with_defects": 8.55}, "with boundaries that limit free paths to 100 nm, at 300 K": {"pure": 29.5, "with_defects": 20.1}, "with boundaries that limit free paths to 1000 nm, at 300 K": {"pure": 73.1, "with_defects": 44.1}}, "below_which_half_of_the_heat_is_carried_by_relaxation_times_at_300_K": {"frequency_THz": {"pure": 2.1}, "free_path_nm": {"pure": 780}}, "mean_scattering_rates_of_phonons_at_300_K_per_ns": {"0.5 THz": {"by_the_defects": 0.01, "by_their_mass_alone": 0.0072, "by_their_bonds_alone": 0.0031, "in_the_pure_crystal": 0.74}, "1 THz": {"by_the_defects": 0.16, "by_their_mass_alone": 0.11, "by_their_bonds_alone": 0.049, "in_the_pure_crystal": 1.9}, "1.5 THz": {"by_the_defects": 0.77, "by_their_mass_alone": 0.57, "by_their_bonds_alone": 0.26, "in_the_pure_crystal": 2.6}, "2 THz": {"by_the_defects": 2.5, "by_their_mass_alone": 1.9, "by_their_bonds_alone": 1.0, "in_the_pure_crystal": 4.0}, "3 THz": {"by_the_defects": 17, "by_their_mass_alone": 15, "by_their_bonds_alone": 9.9, "in_the_pure_crystal": 22}, "4 THz": {"by_the_defects": 58, "by_their_mass_alone": 59, "by_their_bonds_alone": 10, "in_the_pure_crystal": 33}}}, "lowest_resonance": {"frequency_THz": 4.8}, "the_guest's_neighbours": [{"to": "4 Si", "distance_Å": 2.21, "stretching_constant_eV_per_Å2": 5.7}], "Ge's_neighbours_in_the_pure_crystal": [{"to": "4 Si", "distance_Å": 2.4, "stretching_constant_eV_per_Å2": 7.3}], "principal_stiffnesses_against_moving_that_atom_alone_eV_per_Å2": {"Be": [9.7, 9.7, 9.7], "Ge in the pure crystal": [12.7, 12.7, 12.7]}}, "HSE06": {"mean_conductivity_at_300_K_without_free_carriers_W_per_m_K": {"pure": 133, "1e17 per cm³": 133, "1e18 per cm³": 132, "1e19 per cm³": 124, "1e20 per cm³": 83.5, "1e21 per cm³": 33.3}, "defects_per_cm3_that_lower_it_by": {"a tenth": 1.5e+19, "half": 1.9e+20}, "with_1e20_defects_per_cm3": {"fall_at_300_K_percent": 37, "added_thermal_resistivity_at_300_K_m_K_per_kW": 4.5, "conductivity_at_300_K_with_part_of_the_scattering_W_per_m_K": {"the change of mass alone": 87.6, "the change of the bonds alone": 110}, "other_conductivities_W_per_m_K": {"at 200 K": {"pure": 203, "with_defects": 119}, "at 400 K": {"pure": 99.5, "with_defects": 66.0}, "at 600 K": {"pure": 64.4, "with_defects": 46.9}, "with boundaries that limit free paths to 20 nm, at 300 K": {"pure": 10.7, "with_defects": 8.71}, "with boundaries that limit free paths to 100 nm, at 300 K": {"pure": 30.5, "with_defects": 20.4}, "with boundaries that limit free paths to 1000 nm, at 300 K": {"pure": 75.5, "with_defects": 45.1}}, "below_which_half_of_the_heat_is_carried_by_relaxation_times_at_300_K": {"frequency_THz": {"pure": 2.2}, "free_path_nm": {"pure": 810}}, "mean_scattering_rates_of_phonons_at_300_K_per_ns": {"0.5 THz": {"by_the_defects": 0.0097, "by_their_mass_alone": 0.0071, "by_their_bonds_alone": 0.0027, "in_the_pure_crystal": 0.68}, "1 THz": {"by_the_defects": 0.15, "by_their_mass_alone": 0.11, "by_their_bonds_alone": 0.044, "in_the_pure_crystal": 1.9}, "1.5 THz": {"by_the_defects": 0.73, "by_their_mass_alone": 0.56, "by_their_bonds_alone": 0.23, "in_the_pure_crystal": 2.6}, "2 THz": {"by_the_defects": 2.3, "by_their_mass_alone": 1.8, "by_their_bonds_alone": 0.9, "in_the_pure_crystal": 3.8}, "3 THz": {"by_the_defects": 16, "by_their_mass_alone": 14, "by_their_bonds_alone": 9.0, "in_the_pure_crystal": 22}, "4 THz": {"by_the_defects": 58, "by_their_mass_alone": 59, "by_their_bonds_alone": 9.4, "in_the_pure_crystal": 30}}}, "lowest_resonance": {"frequency_THz": 4.8}, "the_guest's_neighbours": [{"to": "4 Si", "distance_Å": 2.21, "stretching_constant_eV_per_Å2": 5.9}], "Ge's_neighbours_in_the_pure_crystal": [{"to": "4 Si", "distance_Å": 2.4, "stretching_constant_eV_per_Å2": 7.7}], "principal_stiffnesses_against_moving_that_atom_alone_eV_per_Å2": {"Be": [10.0, 10.0, 10.0], "Ge in the pure crystal": [13.1, 13.1, 13.1]}}, "PBEsol": {"mean_conductivity_at_300_K_without_free_carriers_W_per_m_K": {"pure": 107, "1e17 per cm³": 107, "1e18 per cm³": 106, "1e19 per cm³": 100, "1e20 per cm³": 69.1, "1e21 per cm³": 28.3}, "defects_per_cm3_that_lower_it_by": {"a tenth": 1.6e+19, "half": 2.1e+20}, "with_1e20_defects_per_cm3": {"fall_at_300_K_percent": 36, "added_thermal_resistivity_at_300_K_m_K_per_kW": 5.2, "conductivity_at_300_K_with_part_of_the_scattering_W_per_m_K": {"the change of mass alone": 73.6, "the change of the bonds alone": 88.0}, "other_conductivities_W_per_m_K": {"at 200 K": {"pure": 168, "with_defects": 99.8}, "at 400 K": {"pure": 77.5, "with_defects": 53.5}, "at 600 K": {"pure": 48.1, "with_defects": 36.7}, "with boundaries that limit free paths to 20 nm, at 300 K": {"pure": 9.7, "with_defects": 7.89}, "with boundaries that limit free paths to 100 nm, at 300 K": {"pure": 26.1, "with_defects": 17.8}, "with boundaries that limit free paths to 1000 nm, at 300 K": {"pure": 61.0, "with_defects": 37.7}}, "below_which_half_of_the_heat_is_carried_by_relaxation_times_at_300_K": {"frequency_THz": {"pure": 1.9}, "free_path_nm": {"pure": 840}}, "mean_scattering_rates_of_phonons_at_300_K_per_ns": {"0.5 THz": {"by_the_defects": 0.013, "by_their_mass_alone": 0.009, "by_their_bonds_alone": 0.0044, "in_the_pure_crystal": 0.9}, "1 THz": {"by_the_defects": 0.21, "by_their_mass_alone": 0.14, "by_their_bonds_alone": 0.074, "in_the_pure_crystal": 2.1}, "1.5 THz": {"by_the_defects": 1.0, "by_their_mass_alone": 0.72, "by_their_bonds_alone": 0.42, "in_the_pure_crystal": 2.7}, "2 THz": {"by_the_defects": 4.0, "by_their_mass_alone": 2.7, "by_their_bonds_alone": 2.5, "in_the_pure_crystal": 7.5}, "3 THz": {"by_the_defects": 32, "by_their_mass_alone": 26, "by_their_bonds_alone": 14, "in_the_pure_crystal": 34}, "4 THz": {"by_the_defects": 63, "by_their_mass_alone": 62, "by_their_bonds_alone": 13, "in_the_pure_crystal": 35}}}, "lowest_resonance": {"frequency_THz": 4.3}, "the_guest's_neighbours": [{"to": "4 Si", "distance_Å": 2.2, "stretching_constant_eV_per_Å2": 5.9}], "Ge's_neighbours_in_the_pure_crystal": [{"to": "4 Si", "distance_Å": 2.41, "stretching_constant_eV_per_Å2": 7.2}], "principal_stiffnesses_against_moving_that_atom_alone_eV_per_Å2": {"Be": [9.8, 9.8, 9.8], "Ge in the pure crystal": [12.0, 12.0, 12.0]}}}, "agreement": "At 300 K, 1e20 of these defects per cm³ lower the mean conductivity by 38% in r²SCAN, 37% in HSE06 and 36% in PBEsol. So the methods agree closely on the added resistivity, whose largest value is 1.15 times the smallest. Beside that of the Ge that it replaces, the guest's mean stiffness is 24% lower in r²SCAN, 23% lower in HSE06 and 18% lower in PBEsol. In every method the change of mass alone scatters more than that of the bonds. The lowest resonance is at 4.8 THz in r²SCAN, 4.8 THz in HSE06 and 4.3 THz in PBEsol.", "structure": {"host": {"cell_in_Å": {"r²SCAN": {"a": 5.553}, "HSE06": {"a": 5.546}, "PBEsol": {"a": 5.56}}, "sites_in_r²SCAN": [["Ge", "4a", 0.0, 0.0, 0.0], ["Si", "4c", 0.25, 0.25, 0.25]], "starting_structure": "a calculated one from the Materials Project"}, "the_guest's_place_in_r²SCAN_as_fractions_of_the_cell": [0.0, 0.0, 0.0], "nearby_atoms_in_r²SCAN_in_Å_from_the_guest_with_x_along_a_and_y_in_the_plane_of_a_and_b": [["Be", 0.0, 0.0, 0.0], ["Si", 1.27, 1.27, 1.28], ["Si", -1.28, -1.28, 1.28], ["Si", -1.28, 1.27, -1.27], ["Si", 1.27, -1.28, -1.27], ["Ge", 2.74, 2.74, 0.04], ["Ge", -2.74, -2.74, 0.04], ["Ge", -2.74, 0.04, -2.74], ["Ge", -0.04, 2.74, -2.74], ["Ge", 2.74, 0.04, 2.74], ["Ge", -0.04, -2.74, 2.74], ["Ge", 2.74, -2.74, -0.04], ["Ge", 0.04, -2.74, -2.74], ["Ge", 2.74, -0.04, -2.74], ["Ge", -2.74, 2.74, -0.04], ["Ge", -2.74, -0.04, 2.74], ["Ge", 0.04, 2.74, 2.74]]}, "notes": {"on all the methods": ["These values are for this defect alone, spread at random, with no clusters or precipitates. The higher concentrations may be far more than the crystal can dissolve.", "A charged defect comes with free carriers or with other defects that balance its charge, and their own scattering is left out, as is any heat that carriers conduct. For a shallow dopant, the free carriers can scatter more than the dopant does.", "Spin–orbit coupling is left out.", "In r²SCAN, the added resistivity at 1e20 per cm³ changes by 0.96% without the finest mesh of wavevectors, by relaxation times, and by 5.6% if the second neighbours' own force constants come from the strain alone.", "In the small supercell, one k-point leaves a force of up to 0.12 eV/Å in r²SCAN on the structure that was relaxed with several. So the defect feels its periodic images strongly there, and the other methods' differences from r²SCAN are less sure.", "The real material's atoms are disordered, which scatters phonons strongly. This ordered model conducts much better, so a defect lowers its conductivity by a larger share.", "The pure crystal's own force constants and scattering rates were calculated once beforehand, in 105 core-hours, which the runs below leave out.", "VASP prints its BRMIX warning once in a charged cell's first, rough run, since that starts from neutral atoms' density. That one is harmless."], "on r²SCAN": ["Left free, it lost some of the symmetry of r²SCAN's structure in the small supercell, but gained only 1 meV by that. The single k-point lacks that symmetry too and is the likely cause, so it was relaxed again with the symmetry held, and that is the structure used."]}, "run_times": ["r²SCAN relaxation in VASP, 3 runs (64 to 216 atoms): 188 to 666 s each on 32 vCPUs (AMD EPYC).", "r²SCAN relaxation in VASP (64 atoms): 82 s on 16 vCPUs (AMD EPYC).", "r²SCAN force constants in VASP (64 atoms): 455 s on 16 vCPUs (AMD EPYC).", "the change in the force constants, and the supercell's stability, 4 runs: 2 s each on 4 vCPUs (AMD EPYC).", "r²SCAN force constants in VASP, 2 runs (216 atoms): 933 to 1,074 s each on 32 vCPUs (AMD EPYC).", "the T-matrix, and the Boltzmann equation in phono3py, 3 runs: 326 to 487 s each on 16 vCPUs (AMD EPYC, Intel Xeon).", "the scattering's phase shifts, for any resonances, 3 runs: 78 to 93 s each on 16 vCPUs (AMD EPYC).", "HSE06 relaxation in VASP (64 atoms): 230 s on 16 vCPUs (AMD EPYC).", "HSE06 force constants in VASP (64 atoms): 995 s on 16 vCPUs (Intel Xeon).", "PBEsol relaxation in VASP (64 atoms): 50 s on 16 vCPUs (AMD EPYC).", "PBEsol force constants in VASP (64 atoms): 188 s on 16 vCPUs (AMD EPYC)."]}